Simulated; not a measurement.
{"formula": "Ca19In8N7", "space_group": "Fm-3m", "property": "pair of antisites", "of": {"defect": "Ca and In on each other's sites", "charge": 0}, "method": {"name": "r²SCAN supercell, relaxed in a fixed cell", "program": "dft", "known_error": "It wasn't checked against measurement; in our tests larger cells changed it by up to 0.52 eV, and may change it by more where the two atoms aren't neighbours or leave their sites."}, "notes": ["Two nearby atoms of unlike elements, from among Ca and In, were exchanged in a ferromagnetic supercell of 68 atoms that repeats every 10.4 Å, and all atoms were relaxed in the fixed cell.", "An element's sites are numbered in the order in which the structure lists them."], "caution": "The crystal's structure or ground state is in some doubt; see the notes after the results.", "structure": {"cell": {"a": 14.675}, "sites": [["Ca", "4a", 0, 0, 0], ["Ca", "24e", 0.3337, 0, 0], ["Ca", "48h", 0, 0.1635, 0.1635], ["In", "32f", 0.3246, 0.3246, 0.3246], ["N", "4b", 0.5, 0.5, 0.5], ["N", "24e", 0.174, 0, 0]], "relaxed_in": "r²SCAN", "starting_structure": "a calculated one from the Materials Project"}, "values": {"energy_to_exchange_two_nearby_atoms_eV": 2.92}, "ground_state": {"method": "r²SCAN", "program": "dft", "energy_above_hull_meV_per_atom": 0, "magnetic_order": "ferromagnetic", "kind_of_order_is_decided_in_this_method": false}, "notes_on_the_results": {"notes": ["The cheapest pair is Ca3–In (3.50 Å), whose exchange takes 2.92 eV.", "The mean distance to the atoms that were nearest to each site goes from 2.40 to 2.39 Å with In on Ca3's site (2 N) and from 3.10 to 3.13 Å with Ca on In's site (3 In).", "It has a net moment of 0.25 μB.", "A learned potential (PET-OMat) gave DFT its first guesses, and found no other low minimum by pushing the atoms around this pair, leaving aside any in which it goes back. Also relaxed: Ca2–In (3.64 Å), 0.34 eV higher. That comparison is only on the relaxation's coarser k-points. A further pair was relaxed only with that potential, which puts Ca1–In (6.00 Å) higher, though it can misrank them.", "The remaining notes are on the crystal's structure and ground state.", "The magnetic order is undecided, since no order with opposed spins was tried. DFT often gives a metal weak moments that the real one lacks, so this one's may not be real.", "The ground state's bands, in r²SCAN, touch or overlap only slightly, and that functional can close a real gap."]}, "run_times": {"this_property": ["The learned potential PET-OMat, relaxations of a supercell with an antisite pair (68 atoms, 3 defect positions): 47 s on 16 vCPUs (AMD EPYC).", "r²SCAN relaxation in a fixed cell, 3 runs (68 atoms, 18 k-points, spin-polarised): from 5.5 min (4 steps) to 11 min (6 steps) on 16 vCPUs (AMD EPYC), summing to 23 min.", "r²SCAN single point, 2 runs (34 atoms, spin-polarised): 1.8 min (36 k-points) and 3.1 min (192 k-points) on 4 vCPUs (Intel Xeon 6975P-C).", "r²SCAN single point (68 atoms, 96 k-points, spin-polarised): 16 min on 32 vCPUs (AMD EPYC).", "Together these used 15 vCPU-hours.", "Its runs, timed or not, include those on the perfect crystal."]}}